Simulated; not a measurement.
{"formula": "KBiP2S6", "space_group": "P2_1", "property": "lattice thermal conductivity", "of": {"temperature_K": 600}, "method": {"name": "the phonons' Boltzmann equation with three-phonon, four-phonon and isotope scattering, and wave-like tunnelling between branches, on forces from r²SCAN", "program": "The DFT code, phono3py 4.13 and FourPhonon 1.3, with our own scripts for the force constants", "known_error": "In our tests near 300 K, some in PBEsol, crystals that were too anharmonic for this method or had imaginary modes came out at 0.3 to 4 times the measured value."}, "notes": ["Wavevectors q are in the reciprocal axes of the conventional cell.", "The vibrations are calculated without spin–orbit coupling, which can shift them with such heavy atoms.", "The remaining notes are on the crystal's structure and ground state.", "Without spin–orbit coupling, the gap in r²SCAN of a compound of Pb, Bi or Po can be far wider than the real one, as it is in PbTe and Bi₂Te₃.", "With spin–orbit coupling a gap in r²SCAN is usually too narrow, so it needn't be nearer the real one than the gap without."], "caution": "Some of these results are doubtful; see the notes after them.", "values": {"conductivity_W_per_m_K": null}, "structure": {"cell": {"a": 6.689, "b": 7.558, "c": 9.932, "beta": 92.1}, "sites": [["K", "2a", 0.1976, 0, 0.0026], ["Bi", "2a", 0.2929, 0.7396, 0.4847], ["P", "2a", 0.1873, 0.2886, 0.328], ["P", "2a", 0.2982, 0.511, 0.201], ["S", "2a", 0.0738, 0.7029, 0.7523], ["S", "2a", 0.0905, 0.702, 0.2289], ["S", "2a", 0.155, 0.4019, 0.5153], ["S", "2a", 0.3272, 0.4268, 0.0154], ["S", "2a", 0.4071, 0.0998, 0.3288], ["S", "2a", 0.4489, 0.0887, 0.6903]], "relaxed_in": "r²SCAN", "starting_structure": "a measured one from the Crystallography Open Database"}, "ground_state": {"method": "r²SCAN", "program": "dft", "energy_above_hull_meV_per_atom": 0, "magnetic_order": "none"}, "notes_on_the_results": {"notes": ["The conductivity isn't settled, since at 600 K the calculated widths of its phonons are on average 9.9% of their frequencies, and we trust this perturbation theory only up to 8%. The fitted force constants give no imaginary phonon.", "The solution itself came to 0.37 W/(m K), as a mean over directions. That and the figures below may be far off, and count as no values. In our tests, crystals that were too anharmonic mostly came out at 0.4 to 0.9 times their measured conductivities, but CuI at 4 times. The force constants were fitted to the forces in 142 randomly displaced supercells, with Born charges found by perturbation theory with r²SCAN.", "By direction, the solution came to 0.40 W/(m K) along a, 0.37 along b and 0.33 along c, and its principal values are 0.32, 0.37 and 0.41. The lowest lies 17° from c.", "The heat capacity is 1.59 MJ/(m³ K). In displacements as large as classical thermal motion's, the cubic forces are 23% of the harmonic ones. The strongest bonds set that figure, which says little of a loosely held atom. Over all the modes, most of which carry little heat, the phonons' widths are on average 9.9% of their frequencies. Four-phonon collisions make 22% of the scattering of those that carry the heat.", "Half of the heat is carried by phonons below 22 cm⁻¹, and nine tenths below 61, in a spectrum that reaches 676 and whose widest gap runs from 440 to 516. Half is carried by free paths of over 7.4 nm, in modes that hold 0.39% of the heat capacity. Half is carried by phonons that are faster than 1.6 km/s, and half by those that live longer than 4.2 ps. These medians follow whichever modes still carry the heat, so more scattering can raise them.", "By frequency, in steps of 20 cm⁻¹ from zero, the shares of the heat are 45, 40, 5, 2, 2 and 1%, with 5% above 120. By branch, counted from the lowest at each wavevector, the first 6 carry 29, 31, 24, 2, 1 and 1%, and the other 54 together 11%.", "These are the 8 modes with the largest shares of the heat on this mesh of 315 wavevectors, each with its number of equivalent wavevectors, its frequency, speed and lifetime, and their joint share: branch 3 at q = (1/9, 0, 0), ×2, 17 cm⁻¹, 3.0 km/s, 9.0 ps, 4.1%; branch 3 at q = (0, 0, 1/5), ×2, 19 cm⁻¹, 2.7 km/s, 8.1 ps, 4.0%; branch 3 at q = (1/9, 1/7, 0), ×4, 26 cm⁻¹, 2.8 km/s, 4.4 ps, 3.4%; branch 2 at q = (1/9, 0, 0), ×2, 10 cm⁻¹, 1.9 km/s, 19 ps, 3.2%; branch 1 at q = (1/9, 0, 0), ×2, 9 cm⁻¹, 1.8 km/s, 19 ps, 3.0%; branch 1 at q = (0, 1/7, 0), ×2, 11 cm⁻¹, 1.7 km/s, 16 ps, 2.8%; branch 1 at q = (0, 0, 1/5), ×2, 11 cm⁻¹, 1.8 km/s, 12 ps, 2.6%; branch 2 at q = (0, 1/7, 1/5), ×4, 16 cm⁻¹, 1.6 km/s, 9.0 ps, 2.4%. The modes nearest Γ also stand for the longer waves that the mesh misses, so their shares, and those of the lowest frequencies, depend on the mesh. The four-phonon rates are sampled at random, so the lifetime and share of a mode that is scattered mostly that way can be far off.", "It would be 13% higher without four-phonon scattering, the same with one isotope of each element, and the same by relaxation times. Tunnelling between modes gives 56% of it, or 0.21 W/(m K), which is left out of the shares of the heat above. Our own correction for the longest sound waves, which phono3py's mesh samples poorly, gives 8% of the conductivity. In grains of 100 nm, whose walls scatter every phonon, it is 0.35 W/(m K), or 95% as much. That includes 0.21 W/(m K) of tunnelling, which was calculated again with the walls' scattering added to the modes' widths. Of the heat in those grains, tunnelling aside, half is carried below 24 cm⁻¹ and nine tenths below 71, and the lowest three branches carry 83%. With tunnelling, the conductivity within such a grain is 0.37 W/(m K) along a, 0.36 along b and 0.32 along c. Tunnelling isn't calculated again for the mean values without four-phonon scattering and with one isotope of each element, but is held at 0.21 W/(m K).", "By the fitted force constants, the lowest optical mode at Γ is 37 cm⁻¹, with 84% of its kinetic energy on Bi; and the lowest mode of the waves that double the cell, at q = (0, 0, 1/2), is 20 cm⁻¹, moving the atoms mostly along a, with 57% of its kinetic energy on Bi, 32% on S and 10% on P. Under 40 cm⁻¹ the fit can be off by tens of cm⁻¹, and can hide a weak instability. A mode can be low because its atoms are heavy, so these shares needn't show which atom is held most loosely.", "At 600 K its phonons are strongly damped. Heat then also shifts their frequencies, which is left out, and can change the value by a third or more.", "A separate calculation of its harmonic spectrum, by frozen waves, found no imaginary mode at its own wavevectors."]}, "run_times": {"this_property": ["Drawing of randomly displaced supercells: 3 s on 4 vCPUs (AMD EPYC).", "r²SCAN single point, 146 runs: from 8 s (60 atoms, 6 k-points) to 44 s (100 atoms, 9 k-points) on 16 vCPUs, summing to 40 min.", "r²SCAN DFPT permittivity and Born charges with their ground state (20 atoms, 36 k-points, further k-points of its own for the field's response): 1.7 min on 4 vCPUs (Intel Xeon 6975P-C).", "phono3py and FourPhonon, phonon Boltzmann transport with three-phonon scattering and randomly sampled four-phonon processes, after a fit of force constants to given forces (20 atoms, 315 three-phonon q-points): 13 min on 16 vCPUs (AMD EPYC).", "Together these used 14 vCPU-hours."]}}